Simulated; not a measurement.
{"formula": "Ba3Mn2O6", "space_group": "I4/mmm", "property": "lattice thermal conductivity", "of": {"temperature_K": 300}, "method": {"name": "the phonons' Boltzmann equation with three-phonon, four-phonon and isotope scattering but none by electrons or spins, and wave-like tunnelling between branches, on forces from r²SCAN+U", "program": "The DFT code, phono3py 4.13 and FourPhonon 1.3, with our own scripts for the force constants", "known_error": "In our test on six metals, against the lattice's part in published calculations that have the electrons' scattering, three came within 15% and three were about 2 to 4 times too high, and four carbides and nitrides that we checked for their high values were 4 to 9 times too high."}, "notes": ["The crystal is taken as perfectly ordered, and any mixing of its elements on one kind of site, as in a solid solution, would usually lower the conductivity, and greatly if their masses differ widely.", "The conductivity is a mean over directions, for the perfect lattice as it is at 0 K, whether or not that survives to this temperature.", "The force constants were fitted to the forces in 42 randomly displaced supercells, without the long-range forces of Born charges, which need a gap.", "The forces are those of the antiferromagnetic state that was calculated, at 0 K. Heat that the spins carry is left out, and so is their scattering of phonons. That scattering would lower the lattice's part, above all where the spins are disordered.", "The strongest bonds set the cubic forces' share, which says little of a loosely held atom.", "The carriers' medians are weighted by the heat that each mode carries, and that of the free path needn't be the product of the other two. These medians follow whichever modes still carry the heat, so more scattering can raise them.", "Branches are counted from the lowest at each wavevector.", "The phonons' mesh has 726 wavevectors, and a listed mode's share of the heat is that of all its equivalent wavevectors together. The modes nearest Γ also stand for the longer waves that the mesh misses, so their shares, and those of the lowest frequencies, depend on the mesh.", "Tunnelling between branches is in the conductivity, and is left out of the shares of the heat and of the medians.", "An element's sites are numbered in the order in which the structure lists them.", "The heat capacity and the diffusivity too are the vibrations' alone.", "The supercells' electrons are smeared by 0.2 eV, which weakens any anomaly that comes from the Fermi surface.", "Wavevectors q are in the reciprocal axes of the conventional cell.", "The remaining notes are on the crystal's structure and ground state.", "r²SCAN+U can choose the wrong magnetic order, or give one to a crystal that really has none."], "caution": "Some of these results are doubtful; see the notes after them.", "structure": {"cell": {"a": 3.948, "c": 21.745}, "sites": [["Ba", "2a", 0, 0, 0], ["Ba", "4e", 0, 0, 0.1831], ["Mn", "4e", 0, 0, 0.3995], ["O", "4e", 0, 0, 0.3084], ["O", "8g", 0, 0.5, 0.0872]], "relaxed_in": "r²SCAN+U (U = 1.7 eV on Mn)", "starting_structure": "a calculated one from the Alexandria database"}, "values": {"conductivity_W_per_m_K": 3.9, "conductivity_by_axis_W_per_m_K": {"a": 4.3, "b": 4.3, "c": 3.0}, "isotopically_pure_conductivity_W_per_m_K": 3.9, "conductivity_in_100_nm_grains_W_per_m_K": 2.9, "conductivity_by_axis_within_one_100_nm_grain_W_per_m_K": {"a": 3.5, "b": 3.5, "c": 1.9}, "frequency_below_which_heat_is_carried_in_100_nm_grains_cm-1": {"50%": 76, "90%": 295}, "percent_of_heat_by_the_lowest_three_branches_in_100_nm_grains": 52, "lattice_thermal_diffusivity_mm2_per_s": 1.7, "isochoric_heat_capacity_MJ_per_m3_K": 2.36, "heat_carriers": {"median_free_path_nm": 21, "median_speed_km_per_s": 2.7, "median_lifetime_ps": 6.9, "percent_of_heat_capacity_that_carries_half_the_heat": 1.0}, "frequency_below_which_heat_is_carried_cm-1": {"50%": 61, "90%": 257}, "percent_of_heat_by_frequency_cm-1": {"0 to 50": 41, "50 to 100": 32, "100 to 150": 7, "150 to 200": 3, "200 to 250": 6, "250 to 300": 4, "300 to 350": 3, "over 350": 4}, "percent_of_heat_by_branch": {"1": 19, "2": 30, "3": 14, "4": 5, "5": 5, "6": 2, "7 to 33": 25}, "modes_that_carry_the_most_heat": [{"branch": 2, "at": "q = (1/11, 0, 1/3)", "equivalent_wavevectors": 8, "frequency_cm-1": 32, "speed_km_per_s": 3.4, "lifetime_ps": 32, "percent_of_heat": 4.8}, {"branch": 2, "at": "q = (1/11, 0, 0)", "equivalent_wavevectors": 4, "frequency_cm-1": 29, "speed_km_per_s": 3.6, "lifetime_ps": 36, "percent_of_heat": 3.8}, {"branch": 1, "at": "q = (1/11, 0, 0)", "equivalent_wavevectors": 4, "frequency_cm-1": 22, "speed_km_per_s": 2.9, "lifetime_ps": 48, "percent_of_heat": 3.4}, {"branch": 3, "at": "q = (0, 0, 1/3)", "equivalent_wavevectors": 2, "frequency_cm-1": 27, "speed_km_per_s": 5.1, "lifetime_ps": 51, "percent_of_heat": 3.1}, {"branch": 2, "at": "q = (1/11, 0, 2/3)", "equivalent_wavevectors": 8, "frequency_cm-1": 40, "speed_km_per_s": 3.1, "lifetime_ps": 32, "percent_of_heat": 2.9}, {"branch": 3, "at": "q = (1/11, 0, 1/3)", "equivalent_wavevectors": 8, "frequency_cm-1": 47, "speed_km_per_s": 4.8, "lifetime_ps": 9.6, "percent_of_heat": 2.9}, {"branch": 1, "at": "q = (0, 0, 1/3)", "equivalent_wavevectors": 2, "frequency_cm-1": 14, "speed_km_per_s": 2.8, "lifetime_ps": 160, "percent_of_heat": 2.8}, {"branch": 2, "at": "q = (0, 0, 1/3)", "equivalent_wavevectors": 2, "frequency_cm-1": 14, "speed_km_per_s": 2.8, "lifetime_ps": 160, "percent_of_heat": 2.8}], "heat_capacity_weighted_anharmonic_linewidth_percent_of_frequency": 3.5, "cubic_forces_at_classical_thermal_displacements_percent_of_harmonic": 18, "four_phonon_percent_of_heat_carrying_phonons_scattering": 5, "tunnelling_percent_of_conductivity": 10}, "ground_state": {"method": "r²SCAN+U", "program": "dft", "energy_above_hull_meV_per_atom": 56, "magnetic_order": "antiferromagnetic", "kind_of_order_is_decided_in_this_method": false}, "notes_on_the_results": {"notes": ["In r²SCAN+U the crystal has no gap, or one of under 0.1 eV. Heat that electrons carry, which is most of a good metal's, is left out, and so is their scattering of phonons. In our test, InAs, InSb and black phosphorus, whose calculated gaps are under 0.1 eV, came within 13% of their measured conductivities. Cu, TiC and θ-TaN came within 15% of the lattice's part in published calculations that have that scattering, but W was 4 times as high. Al was about 2 to 3.5 times as high as published even without it. TiN, HfN, TaC and NbC, which were checked for their high values, were 4 to 9 times as high as published lattice parts.", "The conductivity would be 5% higher without four-phonon scattering, and unchanged in the relaxation-time approximation.", "Our own correction for the longest sound waves, which phono3py's mesh samples poorly, gives 10% of the conductivity.", "The grains' walls are taken to scatter every phonon. The conductivity in grains includes 0.38 W/(m K) of tunnelling, which was calculated again with the walls' scattering added to the modes' widths. The values by axis within one grain include tunnelling.", "Tunnelling isn't calculated again for the mean values without four-phonon scattering and with one isotope of each element, but is held at 0.38 W/(m K).", "By the fitted force constants, the lowest optical mode at Γ is 70 cm⁻¹, moving the atoms mostly perpendicular to c, with 71% of its kinetic energy on Ba (71% on Ba2), 17% on Mn and 12% on O; and the lowest mode of the waves that double the cell, at the zone-boundary point q = (0, 0, 1), is 38 cm⁻¹, moving the atoms mostly perpendicular to c, with 65% of its kinetic energy on Ba (35% on Ba1 and 30% on Ba2), 19% on Mn and 16% on O (12% on O2). Under 40 cm⁻¹ the fit can be off by tens of cm⁻¹, and can hide a weak instability. A mode can be low because its atoms are heavy, so these shares needn't show which atom is held most loosely.", "A separate calculation of its harmonic spectrum, by frozen waves, found no imaginary mode at its own wavevectors.", "The remaining notes are on the crystal's structure and ground state.", "The Mn ions lie on a symmetry axis and, by a rough count from the net moment, may have their d level partly filled, and no run started from a Jahn–Teller distortion that alternates from ion to ion. So r²SCAN+U could have missed a gap that needs such a distortion, or an order of the orbitals or charges.", "The crystal comes out as a metal with its U, which suits insulators: a U favours moments, and an order of charges or orbitals that would open a gap can be missed."]}, "run_times": {"this_property": ["Drawing of randomly displaced supercells: 2 s on 4 vCPUs (Intel Xeon).", "r²SCAN+U single point, 46 runs (spin-polarised): from 76 s (66 atoms, 30 k-points) to 10 min (110 atoms, 32 k-points) on 16 vCPUs, summing to 3.4 h.", "phono3py and FourPhonon, phonon Boltzmann transport with three-phonon scattering and randomly sampled four-phonon processes, after a fit of force constants to given forces (11 atoms, 726 three-phonon q-points): 2.9 min on 16 vCPUs (AMD EPYC).", "Together these used 56 vCPU-hours."]}}